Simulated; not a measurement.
{"formula": "Zr3BiTe", "space_group": "P2_1/m", "property": "relaxed structure and formation energy", "method": {"name": "r²SCAN+rVV10", "program": "our DFT code", "known_error": "On compounds with a large volume per atom in our tests, it missed measured formation enthalpies by 0.06 eV per atom and volumes by 1.7% on average. Its competing phases and elements may have used any of our builds. Put on one zero, their energies agreed within 0.13 meV per atom in nine of ten, but about one magnetic run in fifty ended in another state."}, "notes": ["A learned potential took the relaxation's first steps, and DFT finished it. No distortion of lower symmetry was looked for, except any that an order of spins or orbitals brings, so the crystal may be unstable against one.", "The values with spin–orbit coupling rest on a further run, with no atom moved. All the others leave it out. In our tests on six compounds, our DFT code and VASP differed by 0.01 eV per atom on average in the coupling's effect on the formation energy.", "The hull is built from a list of measured and predicted phases of these elements, in the same method. Most of those were relaxed by a learned potential and then loosely by DFT, which in a few left the potential's cell as it was.", "In our tests the cohesive energies of 22 transition metals missed by 0.4 eV per atom on average, and a compound carries its elements' errors in proportion.", "Without spin–orbit coupling, which lowers free atoms of Tl, Pb, Bi and Po, the cohesive energy is too high.", "The states at the Fermi level are averaged over about 0.1 eV.", "A label such as Zr1 counts that element's sites, in the structure's order.", "Our list of phases has no other structure of this formula, so none was compared."], "values": {"formation_energy_eV_per_atom": -0.676, "energy_above_hull_meV_per_atom": 20, "cohesive_energy_eV_per_atom": 5.28, "band_gap_eV": 0.0, "states_at_fermi_level_per_eV_per_atom": 0.57, "unenhanced_sommerfeld_coefficient_mJ_per_K2_per_mol_of_atoms": 1.34, "density_g_per_cm3": 8.25, "volume_Å3_per_atom": 24.58, "magnetic_order": "none", "formation_energy_with_spin_orbit_eV_per_atom": -0.66, "band_gap_with_spin_orbit_eV": 0.0, "states_at_fermi_level_with_spin_orbit_per_eV_per_atom": 0.57, "dimensions_of_bonding": 3, "is_polar": false, "nearest_neighbours_Å": {"Zr–Te": 2.96, "Zr–Bi": 2.99}, "neighbours": {"Zr1": "3 Te (2 at 2.96 and 1 at 2.97 Å), 2 Bi at 3.07 Å and 6 Zr at 3.20 to 3.65 Å", "Zr2": "3 Bi (2 at 2.99 and 1 at 3.10 Å), 1 Te at 3.02 Å and 8 Zr (6 at 3.07 to 3.20 and 2 at 3.63 to 3.68 Å)", "Zr3": "3 Bi (2 at 2.99 and 1 at 3.20 Å), 2 Te at 3.02 Å and 6 Zr at 3.10 to 3.68 Å", "Bi": "8 Zr at 2.99 to 3.20 Å", "Te": "6 Zr (2 at 2.96, 1 at 2.97 and 3 at 3.02 Å)"}, "shortest_distances_of_other_pairs_Å": {"Bi–Bi": 3.9}, "lowest_mixture_of_other_formulas": [{"formula": "Zr5Te4", "space_group": "I4/m", "share_of_atoms": 0.45, "formation_energy_eV_per_atom": -0.98, "structure_is_from": "the Materials Project"}, {"formula": "Zr2Bi", "space_group": "I4/mmm", "share_of_atoms": 0.338, "formation_energy_eV_per_atom": -0.444, "structure_is_by_analogy": true}, {"formula": "Zr10Bi7", "space_group": "P-31m", "share_of_atoms": 0.212, "formation_energy_eV_per_atom": -0.499, "structure_is_by_analogy": true}], "energy_above_that_mixture_meV_per_atom": 20}, "structure": {"cell": {"a": 7.502, "b": 3.897, "c": 8.409, "beta": 91.26}, "sites": [["Zr", "2e", 0.005, 0.25, 0.3449], ["Zr", "2e", 0.1367, 0.25, 0.9317], ["Zr", "2e", 0.5604, 0.25, 0.1601], ["Bi", "2e", 0.7413, 0.25, 0.8184], ["Te", "2e", 0.2839, 0.25, 0.6003]], "relaxed_in": "r²SCAN+rVV10", "before_relaxation": {"source": "a calculated one from the Alexandria database", "space_group": "P2_1/m", "cell": {"a": 7.601, "b": 3.892, "c": 8.49, "beta": 92.11}, "sites": [["Zr", "2e", 0.0051, 0.25, 0.3437], ["Zr", "2e", 0.1357, 0.25, 0.9313], ["Zr", "2e", 0.5641, 0.25, 0.1568], ["Bi", "2e", 0.739, 0.25, 0.8151], ["Te", "2e", 0.2818, 0.25, 0.6021]]}}, "notes_on_the_results": {"notes": ["Through its 3 Te, Zr1 shares edges with 3 Zr, and corners with 9 Zr (Zr–Te–Zr 65 to 138°). Through its 1 Te, Zr2 shares corners with 5 Zr (Zr–Te–Zr 62 to 114°). Through its 2 Te, Zr3 shares an edge with 1 Zr, and corners with 8 Zr (Zr–Te–Zr 62 to 138°). That count leaves out Bi.", "The formation energy is relative to ω-Zr (lower in r²SCAN+rVV10 than its usual form), rhombohedral Bi and trigonal Te.", "The relaxed crystal is itself among the listed phases, one from Alexandria.", "No lower state came from starting with parallel or opposed spins. The first, coarse run had moments, which died in the relaxation."]}, "run_times": {"relaxation_and_ground_state": ["The learned potential PET-MAD, first guess at the structure, which DFT may not use (10 atoms): 11 s on 4 vCPUs (AMD EPYC).", "Our DFT code, r²SCAN+rVV10 single point, 13 runs: from 12 s (10 atoms, 36 k-points, spin-polarised) to 56 s (10 atoms, 140 k-points, spin-polarised, light settings) on 4 vCPUs, summing to 6.7 min.", "Our DFT code, r²SCAN+rVV10 relaxation, 2 runs (10 atoms, 168 k-points, spin-polarised, 7 steps): 76 s to 2.4 min each on 4 vCPUs.", "Our DFT code, r²SCAN+rVV10 single point with band energies (10 atoms, 192 k-points, bands at 265 k-points): 58 s on 4 vCPUs (Intel Xeon 6975P-C).", "Our DFT code, r²SCAN+rVV10 single point with density of states (10 atoms, 96 k-points, 768-point k-mesh for the density of states): 20 s on 4 vCPUs (Intel Xeon 6975P-C).", "Our DFT code, r²SCAN+rVV10+SOC single point with density of states (10 atoms, 96 k-points, 768-point k-mesh for the density of states): 52 s on 16 vCPUs (AMD EPYC).", "Together these used 61 vCPU-minutes."]}}